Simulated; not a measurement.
{"formula": "Mo5Si3", "space_group": "I4/mcm", "property": "relaxed structure and ground state", "method": {"name": "BEEF-vdW", "program": "VASP 6.6.1", "in_general": "The crystal is relaxed with density functional theory in VASP, a plane-wave PAW code, using BEEF-vdW, a nonlocal van der Waals functional that was trained on molecules, solids and surfaces, with spin. DFT starts from a learned potential's guess (PET-MAD or PET-OMat) where that lies near the starting structure, and from the starting structure too where the guess goes far. A few collinear magnetic orders are tried wherever a moment survives, and the relaxation keeps the starting symmetry unless such an order lowers it. All this is at 0 K, for perfectly ordered crystals, without zero-point energy, spin–orbit coupling or a Hubbard U. VASP gives the energies, forces and stresses, and our own optimiser moves the atoms and the cell, with the stress corrected for the finite cutoff."}, "structure": {"cell": {"a": 9.689, "c": 4.917}, "sites": [["Mo", "4b", 0, 0.5, 0.25], ["Mo", "16k", 0.0768, 0.2239, 0], ["Si", "4a", 0, 0, 0.25], ["Si", "8h", 0.1672, 0.6672, 0]], "relaxed_in": "BEEF-vdW", "starting_structure": "a measured one from the Crystallography Open Database", "before_relaxation": {"space_group": "I4/mcm", "cell": {"a": 9.62, "c": 4.9}, "sites": [["Mo", "4b", 0, 0.5, 0.25], ["Mo", "16k", 0.074, 0.223, 0], ["Si", "4a", 0, 0, 0.25], ["Si", "8h", 0.17, 0.67, 0]]}}, "values": {"volume_Å3_per_atom": 14.42, "density_g_per_cm3": 8.12, "formation_energy_eV_per_atom": -0.4, "band_gap_eV": 0.0, "magnetic_order": "none"}, "measured": ["Measured at an unlisted temperature: a = 9.620 Å and c = 4.900 Å (Acta Chemica Scandinavica 9, 1107, 1955; COD 1537674). The relaxed volume is 1.8% larger. In the measured cell, the relaxed fractional coordinates put every atom within 0.04 Å of its measured place."], "notes_on_the_results": {"notes": ["Relaxed Mo₅Si₃: space group I4/mcm, 16 atoms in the primitive cell, 14.42 Å³ per atom, 8.12 g/cm³", "Neighbours: Mo1 has 10 Mo (2 at 2.46 and 8 at 3.04 Å) and 4 Si at 2.60 Å. Mo2 has 6 Si at 2.54 to 2.81 Å and 9 Mo at 2.73 to 3.24 Å. Si1 has 2 Si at 2.46 Å and 8 Mo at 2.60 Å. Si2 has 10 Mo at 2.54 to 2.81 Å.", "Formation energy: −0.400 eV per atom, from bcc Mo (space group Im-3m) and Si (space group Fd-3m).", "Magnetism: no moments. No lower state came from starting with parallel spins.", "Band gap (BEEF-vdW): none, so it is a metal. The density of states at the Fermi level, averaged over about 0.1 eV, is 0.55 per eV per atom."]}, "run_times": {"this_calculation": ["The learned potential PET-MAD, first guess at the structure, which DFT may not use (16 atoms): 11 s on 4 vCPUs (AMD EPYC).", "VASP, BEEF-vdW single point, 4 runs (16 atoms): from 73 s (160 k-points, light settings) to 4.0 min (160 k-points, spin-polarised, light settings) on 32 vCPUs, summing to 10 min.", "The learned potential PET-OMat, finite-difference Hessian to precondition DFT's relaxation, 2 runs (16 atoms): 10 s each on 4 vCPUs (AMD EPYC).", "VASP, BEEF-vdW relaxation, 2 runs (16 atoms): 3.2 min (81 k-points, 5 steps) and 3.9 min (192 k-points, 3 steps) on 32 vCPUs.", "VASP, BEEF-vdW single point with band energies (16 atoms, 180 k-points, bands at 82 k-points): 2.9 min on 32 vCPUs (AMD EPYC).", "Together these used 11 vCPU-hours."]}}